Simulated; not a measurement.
{"formula": "Mn2NbO3(PO4)", "space_group": "Cm", "property": "magnetic ordering temperature, exchange couplings and magnons", "method": {"name": "r²SCAN+U (U = 1.7 eV on Mn) fit to collinear orders' energies, with a classical Monte Carlo", "program": "The DFT code and UppASD 6.0.2", "known_error": "On oxides and fluorides with a U it was mostly too low, and came within a quarter of the measured ordering temperature for 7 of 9 in our first test but only 1 of 11 in a second, where it gave 0.1 to 2 times the measured one, and it was far too high for a ferromagnetic iodide."}, "notes": ["The couplings are from the energies of collinear orders, with the relaxed crystal held. 22 runs were made, in cells of up to 22 atoms. The k-meshes have 36 to 75 points.", "The magnons are from linear spin-wave theory without anisotropy.", "The Curie–Weiss temperature is much rougher than an ordering temperature, and can have the wrong sign where couplings compete.", "A coupling's neighbours are the number of such pairs that an atom of its first site has, on average.", "With the same couplings, quantum spins S would have mean-field and Curie–Weiss temperatures (S + 1)/S times as large as these classical ones.", "With a U the couplings and magnons may still be too strong. Classical spins order too low, which can hide that in the temperature.", "The remaining notes are on the crystal's structure and ground state.", "In our tests on oxides of divalent Mn or Ni, the gap in r²SCAN with a U was mostly too narrow, by up to 1.8 eV.", "r²SCAN+U can choose the wrong magnetic order, or give one to a crystal that really has none."], "structure": {"cell": {"a": 6.532, "b": 8.741, "c": 5.048, "beta": 102.16}, "sites": [["Mn", "4b", 0, 0.1947, 0], ["Nb", "2a", 0.2504, 0, 0.5853], ["P", "2a", 0.7302, 0, 0.3962], ["O", "2a", 0.1207, 0, 0.2209], ["O", "2a", 0.5364, 0, 0.529], ["O", "2a", 0.9209, 0, 0.6405], ["O", "4b", 0.2277, 0.3548, 0.2252], ["O", "4b", 0.2596, 0.1767, 0.7864]], "relaxed_in": "r²SCAN+U (U = 1.7 eV on Mn)", "starting_structure": "a calculated one from the Open Quantum Materials Database"}, "values": {"neel_temperature_K": 14, "mean_field_temperature_K": 29, "curie_weiss_temperature_K": -20, "model_keeps_the_order": true, "magnon_bandwidth_meV": 4.0, "fastest_magnon_speed_km_per_s": 0.87, "slowest_magnon_speed_km_per_s": 0.47, "mean_spins_with_what_they_induce_μB": {"Mn": 5.0}, "chief_couplings": [{"pair": "Mn–Mn", "distance_Å": 3.41, "neighbours": 1, "spins": "opposed", "J_meV": -3.96}, {"pair": "Mn–Mn", "distance_Å": 3.41, "neighbours": 2, "spins": "parallel", "J_meV": 1.13}, {"pair": "Mn–Mn", "distance_Å": 5.05, "neighbours": 2, "spins": "opposed", "J_meV": -0.18}, {"pair": "Mn–Mn", "distance_Å": 5.34, "neighbours": 1, "spins": "opposed", "J_meV": -0.11}, {"pair": "Mn–Mn", "distance_Å": 5.46, "neighbours": 2, "spins": "opposed", "J_meV": -0.39}, {"pair": "Mn–Mn", "distance_Å": 5.46, "neighbours": 2, "spins": "opposed", "J_meV": 0.05}, {"pair": "Mn–Mn", "distance_Å": 5.49, "neighbours": 2, "spins": "opposed", "J_meV": -0.58}, {"pair": "Mn–Mn", "distance_Å": 6.09, "neighbours": 2, "spins": "parallel", "J_meV": 0.02}, {"pair": "Mn–Mn", "distance_Å": 6.53, "neighbours": 2, "spins": "parallel", "J_meV": 0.0}, {"pair": "Mn–Mn", "distance_Å": 6.95, "neighbours": 2, "spins": "parallel", "J_meV": -0.41}, {"pair": "Mn–Mn", "distance_Å": 6.95, "neighbours": 2, "spins": "parallel", "J_meV": -0.14}, {"pair": "Mn–Mn", "distance_Å": 7.35, "neighbours": 2, "spins": "parallel", "J_meV": -0.03}]}, "ground_state": {"method": "r²SCAN+U", "program": "dft", "energy_above_hull_meV_per_atom": 31, "magnetic_order": "antiferromagnetic"}, "notes_on_the_results": {"notes": ["They are fitted to E = −Σ J e·e over pairs of unit vectors, so a positive J favours parallel spins. There are 13 couplings, out to 7.4 Å, which take in those of longer bonds. Of the couplings, 1 is too small to tell from none, and taken as none. The fit has no separate term for 2 bonds within that reach, the shortest at 6.64 Å, so their couplings are either missing or taken in by others. The fit misses the energies by 0.00 meV per spin, where those energies span 7.5 meV per spin.", "All of one atom's couplings add up to: Mn +7.42 meV. In such a sum each counts as positive where it favours this order. In the model, parallel spins lie 6.3 meV per spin above this order, with the structure held.", "In the model this order is stable against every small turn, so no spiral, canting or other order lies lower."]}, "run_times": {"this_property": ["r²SCAN+U single point, 8 runs (spin-polarised): from 14 s (11 atoms, 75 k-points) to 34 s (22 atoms, 36 k-points) on 4 vCPUs (AMD EPYC), summing to 3.6 min.", "r²SCAN+U single point, 14 runs (22 atoms, spin-polarised): from 10 s to 20 s (both of those: 45 k-points) on 16 vCPUs (AMD EPYC), summing to 3.4 min.", "UppASD, classical Heisenberg Monte Carlo temperature scan with the model's ground state and spin waves (4 spins and 44 couplings per cell, supercells of some thousands of spins): 23 s on 16 vCPUs (AMD EPYC).", "Together these used 75 vCPU-minutes."]}}